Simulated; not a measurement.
{"film": "amorphous In–Ga–Zn oxide (In:Ga:Zn = 1:2:1)", "defect": "one H in an oxygen vacancy", "method": "Plane-wave PAW DFT in VASP 6.6.1, with the potentials In_d, Ga_d_GW, Zn, O and H, at 450 eV, in a periodic amorphous cell of about 72 metal atoms, made self-consistent at the one k-point (¼, ¼, ¼). Each run begins with a rough one in PBEsol, which in a charged cell gives a BRMIX warning, as it starts from neutral atoms. Every run is a single point at a structure that r²SCAN relaxed in our DFT code, in a cell that a learned potential had quenched. A defect's structure is a minimum from a search about one site. It needn't be the lowest there, nor its charge the stable one. The cell has one defect for about 100 O, and a uniform background cancels any charge. Its O are matched to the perfect film's by the least movement, which also names any vacant site, and a distance from the defect is from the nearest of that site and its H. r²SCAN and LAK are meta-GGAs, and HSE06 is a screened hybrid. A shift is a core electron's binding energy, as XPS sees it, less its element's mean in the perfect cell. An initial-state shift has no hole, and is that of the depth of r²SCAN's 1s level, for the metals too. A shift with the hole comes from the cost in total energy of taking an electron from one atom's O 1s, In 3d, Ga 2p or Zn 2p shell and out of the cell, while the valence electrons relax, without spin, and the atoms and the other core electrons are held. That cost less the 1s level's depth is set against its mean over eight O, or two atoms of that metal, drawn at random from the perfect cell, and the difference is added to the initial-state shift. A defect's cell is aligned with the perfect one on the levels of the half of the atoms that lie furthest from the defect. The atoms described are any hydroxyl's O, the nearest metal to any H on metal and, where electrons are trapped, the nearby metal or pair of metals whose spheres gain most s electrons in r²SCAN. Beside an H, those must also match the metals that hold the electrons in our DFT code. If that leaves no O or no metal, the most changed one is added, which is that within 4 Å whose 1s level the defect moves most, up or down. In, Ga and Zn count as bonded to O within 2.65, 2.35 and 2.5 Å, and to H within 2.45, 2.2 and 2.25, and H to O within 1.3.", "film's_making": "The film is modelled by 8 cubic, periodic and stoichiometric cells of 171 atoms, with no surface and no hydrogen of their own. A learned potential cooled each from a melt, at 10 K/ps from 1,900 to 700 K, at no pressure. r²SCAN relaxed the cells to zero pressure, though a cube keeps a shear stress of about 1 GPa, and aged them: it put a vacancy (neutral, and +2) or a proton at each O, or a hydride beside each metal atom, relaxed, undid that and relaxed again, and kept any form that was over 0.04 eV lower with no O–O or metal–metal bond. A wider search can still find lower ones. A sputtered or ALD film isn't made so, and its structure may differ.", "known_errors": "An initial-state shift can have the wrong sign beside a defect: in our first 450 or so defects, r²SCAN's hole added 0.4 to 1.0 eV at a hydroxyl, and took 0.3 to 1.0 eV from a metal with trapped electrons, 0.2 ± 0.1 from a hydride's metal and 0.1 ± 0.2 from an O beside a vacancy. Beside a charged defect that was alone, with no free carriers, the shifts would be roughly 0.2 eV higher for each positive charge and lower for each negative one, which can be 100% of them, and that isn't added. The few drawn atoms leave the zero of the shifts with a hole unsure by about 0.04 eV, or 8% of a shift of 0.5 eV. In five defects' cells, a cutoff of 600 eV or four k-points moved r²SCAN's shifts by at most 0.01 eV, or 2% of their mean size. Between gases, such shifts were within about 5% of those of PySCF with all electrons, though each metal had only two or three gases. No larger cell was tried, and no second code has repeated a film.", "lab_check": "Against hydroxyls' measured O 1s shifts in eight crystalline hydroxides and oxyhydroxides, r²SCAN's were 14% (0.16 eV) off on average, mostly too small, which passes our bar of 25%. LAK's and HSE06's were 12% off. In amorphous InGaZnO₄, ZnGa₂O₄ and ZnAl₂O₄, seven separations of O 1s from a metal's line, less the same in that metal's own oxide, were 92% (0.23 eV) off in r²SCAN, which misses that bar, though the sources themselves scatter by 0.1 to 0.3 eV. The shifts of metal–metal bonds in GaSe and InSe had the right sign and were 33% too small, but are too few for a test. No shift at a vacancy or a hydride was checked.", "series": "XPS shifts: single H atoms in oxygen vacancies in amorphous In–Ga–Zn oxide (In:Ga:Zn = 1:2:1)", "cell": {"name": "cell 1, site 132", "atoms_with_no_defect": "In18 Ga36 Zn18 O99", "side_Å": 12.86, "film's_density_g/cm³": 5.66}, "charge": "+1", "hydrogen_is": "H on metal", "metals_about_the_vacant_site_in_the_perfect_film": "InGa2Zn", "atoms_within_4_Å_of_the_defect_or_described_below,_by_their_numbers_in_this_cell,_xyz_in_Å": "the vacant site: -0.57 0.01 0.38; H 170: 0.00 0.00 0.00; Ga 20: 0.98 -0.53 1.16; In 4: -0.53 -0.88 -1.62; O 72: -2.06 1.49 0.37; Ga 25: -2.40 0.06 1.47; Zn 63: -0.41 2.29 -0.50; O 142: -1.46 -1.33 2.28; O 100: 0.60 0.64 2.51; O 90: -0.43 1.27 -2.23; O 163: 1.23 -2.31 0.98; O 158: 2.72 0.20 0.93; O 127: -1.12 -2.67 -0.65; O 74: 1.47 2.56 -0.14; O 102: 1.26 -1.79 -2.01; O 143: -2.53 -0.56 -2.07; O 113: -3.99 -0.62 0.73; O 116: -2.63 1.01 3.05; Zn 56: -0.12 -0.34 3.92; Zn 60: 2.21 1.65 2.35; In 5: 3.26 1.54 -0.86; In 16: 2.40 -2.94 -0.66; Ga 46: -3.99 -1.12 -1.08; Zn 69: -2.26 1.15 -2.96; Ga 26: -3.28 2.87 -0.13", "atoms": [{"line": "O 1s of atom 72", "is": "the most changed O within 4 Å", "neighbours_(and_how_many_O_each_metal_has)": "Ga at 1.83 Å (4 O), Ga at 1.91 Å (4 O), Zn at 2.02 Å (4 O)", "from_the_defect_Å": 2.09, "in_the_perfect_film": "Ga at 1.87 Å (5 O), Ga at 1.88 Å (5 O), Zn at 2.01 Å (5 O)", "moved_from_there_Å": 0.51, "initial-state_shift_in_r²SCAN_eV": 0.01, "of_which_the_change_from_the_perfect_film_eV": 0.95, "shift_with_the_hole_eV": {"r²SCAN": -0.01, "LAK": -0.01, "HSE06": -0.03}}, {"line": "Ga 2p of atom 20", "is": "the nearest metal to an H on metal", "neighbours": "O at 1.81, 1.82 and 1.90 Å; H at 1.61 Å; nearest metal Zn at 2.77 Å", "from_the_defect_Å": 1.61, "in_the_perfect_film": "O at 1.81, 1.82, 1.84 and 1.91 Å; nearest metal Zn at 2.74 Å", "moved_from_there_Å": 0.16, "initial-state_shift_in_r²SCAN_eV": 0.26, "of_which_the_change_from_the_perfect_film_eV": 0.33, "shift_with_the_hole_eV": {"r²SCAN": 0.04, "LAK": 0.04, "HSE06": 0.02}}], "other_atoms_within_4_Å": {"columns": "the atom (and its neighbours), its distance from the defect in Å, its initial-state shift in r²SCAN, and the change in that from the perfect film, in eV", "rows": ["In 4 (4 O and 1 H, was 5 O) 1.92 0.17 0.56", "Ga 25 (4 O, was 5 O) 2.13 0.21 0.30", "Zn 63 (4 O, was 5 O) 2.38 0.34 0.47", "O 142 (Ga2Zn, was Ga3Zn) 2.49 0.00 0.22", "O 100 (GaZn2) 2.51 -0.12 0.24", "O 90 (InZn3) 2.60 0.14 0.26", "O 163 (InGaZn) 2.80 0.00 0.05", "O 158 (InGa2Zn) 2.88 0.33 -0.09", "O 127 (In2Ga) 2.92 -0.49 0.10", "O 74 (InGaZn) 2.95 -0.07 0.15", "O 102 (In3) 2.97 -0.25 -0.11", "O 143 (InGaZn) 3.19 -0.23 0.26", "O 113 (InGa2) 3.50 0.50 0.17", "O 116 (Ga3) 3.52 0.23 0.37", "Zn 56 (5 O) 3.59 -0.11 0.02", "Zn 60 (4 O) 3.63 0.37 0.05", "In 5 (5 O) 3.70 0.04 0.00", "In 16 (5 O) 3.85 0.24 -0.04", "Ga 46 (4 O) 3.89 0.00 0.16", "Zn 69 (4 O) 3.90 -0.04 0.16", "Ga 26 (4 O, was 5 O) 3.97 0.52 0.56"]}, "initial-state_shifts_in_r²SCAN_of_the_cell's_98_O": {"mean_change_from_the_perfect_film_of_the_12_within_4_Å_eV": 0.21, "greatest_eV": {"here": 0.83, "at_the_same_sites_in_the_perfect_film": 0.74}, "number_over_+0.8_eV": {"here": 1, "at_the_same_sites_in_the_perfect_film": 0}}, "rough_addition_to_the_shifts_beside_the_defect_if_it_were_alone,_with_no_background_or_free_carriers,_as_a_point_charge_in_the_film's_calculated_static_permittivity_eV": 0.21, "mean_seconds_for_one_hole_on_16_vCPUs,_with_the_last_two_starting_from_r²SCAN's_orbitals": {"the start in PBEsol": 279, "r²SCAN": 543, "LAK": 594, "HSE06": 3038}, "run_times": ["r²SCAN ground state, with core levels and field gradients, in VASP, 2 runs (171 atoms): 694 to 947 s each on 16 vCPUs (AMD EPYC).", "single points with a core hole in r²SCAN, then LAK, then HSE06, in VASP, 2 runs (171 atoms): 3,789 to 5,122 s each on 16 vCPUs (Intel Xeon).", "LAK ground state, with core levels and field gradients, in VASP (171 atoms): 840 s on 16 vCPUs (Intel Xeon).", "HSE06 ground state, with core levels and field gradients, in VASP (171 atoms): 2,442 s on 16 vCPUs (Intel Xeon)."]}